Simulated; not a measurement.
{"material": "amorphous Dy₀.₇La₀.₃O₁.₅ on 4H-SiC", "family": "amorphous insulators on GaN and silicon carbide", "design": {"channel": "4H-SiC", "host": "Dy", "guest": "La", "share": 0.3, "nitrogen": 0}, "what": "one cell of amorphous Dy₀.₇La₀.₃O₁.₅", "formula": "Dy28La12O60", "method": "Quenched from the melt with the learned potential PET-MAD, which also gave the vibrations, and relaxed with its cell in r²SCAN (our DFT code). The gap with vibrations is from one snapshot, so its difference from the gap at rest is noisy. A gap is at Γ. It passes over one filled level for every 20 anions, and up to as many empty ones that are spread over fewer than ten atoms. The optical permittivity is from r²SCAN in VASP.", "check_against_measurements": {"summary": "Barriers for holes were compared with 18 photoemission values from three groups, mostly of simple oxides on GaN. A change of insulator within one group's values was 0.63 eV off, against 1.03 eV for predicting no change, but among the metal oxides alone it was hardly better than predicting no change. Barriers for electrons failed the same check (1.6 eV off, no better than no change), and oxynitrides, the interface's own dipole and the other properties are unchecked.", "properties": {"barrier for holes": {"bar": "missed, with an error in a change of 0.63 eV, where 0.5 was allowed and predicting no change gives 1.03", "least_change_taken_as_resolved": "0.65 eV"}}, "failed": {"barrier for electrons": "an error in a change of 1.63 eV, against a bar of 0.50 and 1.60 for predicting no change"}}, "known_limit": "Against 12 measured cases on GaN and SiC, ten of this method's conduction edges were within about 0.8 eV, as often high as low. MgO's was about 3 eV too low, and that of an oxide of Al and Ti 1.5 eV too high. So a change in the barrier for electrons between insulators was no better than predicting none. Where our DFT code holds a lanthanide's 4f shell in the core, it uses pslibrary's PAW files with an added f projector. That projector was set by agreement with VASP, so a repeat in VASP isn't wholly independent.", "caveats": ["The learned potential treated Dy as Y. DFT has Dy with its 4f shell in the core, so the edges leave out any 4f levels.", "By our own rule, a cell is partly crystallised if its cations' strongest Bragg peak is over half a perfect crystal's. Glassy ones have 0.15 to 0.4 of it, and some lie between.", "The hybrid's gaps of these glasses can miss those of real films by about 2 eV either way. Silica's is 9.9 eV against a measured 8.9 (Afanas'ev and Stesmans, 2000), and MgO's barriers on GaN are 2.3 eV for holes and 0.1 for electrons, against a measured 1.2 and 2.8 (Supardan and colleagues, 2019)."], "quench_ps": 13.8, "partly_crystallised": false, "density_g_cm3": 7.473, "optical_permittivity_zz": 4.003, "gap_ev": {"r2scan": 3.681, "hse06": 4.661, "dielectric_dependent_pbe0": 5.392, "dielectric_dependent_pbe0_with_vibrations": 5.159}, "cations": {"Dy": {"anions_around": 6.107, "median_bond_angstrom": 2.285}, "La": {"anions_around": 6.167, "median_bond_angstrom": 2.431}}, "largest_force_left_ev_angstrom": 0.021, "structure_from_learned_potential": {"lattice_angstrom": [[11.732, 0.0, 0.0], [0.0, 11.732, 0.0], [0.0, 0.0, 11.732]], "sites_fractional": [["Dy", 0.4748, 0.2562, 0.9686], ["O", 0.7372, 0.7294, 0.0383], ["O", 0.8771, 0.5334, 0.7371], ["La", 0.0015, 0.236, 0.6842], ["Dy", 0.1302, 0.6317, 0.1054], ["Dy", 0.7919, 0.0792, 0.6135], ["La", 0.1322, 0.8347, 0.8794], ["Dy", 0.3834, 0.5712, 0.329], ["O", 0.0402, 0.8822, 0.481], ["O", 0.9053, 0.3109, 0.3296], ["O", 0.985, 0.7613, 0.7544], ["Dy", 0.9861, 0.9353, 0.1277], ["O", 0.9808, 0.0902, 0.5575], ["La", 0.6289, 0.8435, 0.5757], ["O", 0.6709, 0.2365, 0.3748], ["Dy", 0.285, 0.3406, 0.6955], ["Dy", 0.4082, 0.8375, 0.37], ["O", 0.0625, 0.6322, 0.5051], ["Dy", 0.008, 0.9274, 0.6606], ["La", 0.8525, 0.6705, 0.8812], ["O", 0.6204, 0.4111, 0.6107], ["O", 0.6477, 0.6765, 0.679], ["La", 0.7303, 0.4051, 0.7732], ["O", 0.5262, 0.7041, 0.4549], ["La", 0.1051, 0.0726, 0.4077], ["Dy", 0.6602, 0.8835, 0.1197], ["O", 0.7425, 0.0238, 0.4251], ["O", 0.5197, 0.4013, 0.0781], ["Dy", 0.5427, 0.7143, 0.8279], ["Dy", 0.8105, 0.1496, 0.2838], ["Dy", 0.5514, 0.0136, 0.8403], ["O", 0.5132, 0.6641, 0.2106], ["La", 0.5357, 0.1427, 0.4982], ["O", 0.2673, 0.6989, 0.2177], ["Dy", 0.8741, 0.678, 0.164], ["Dy", 0.5747, 0.3074, 0.2307], ["O", 0.2987, 0.6964, 0.4465], ["Dy", 0.2061, 0.1252, 0.9111], ["O", 0.8131, 0.2705, 0.6114], ["O", 0.2552, 0.4406, 0.2972], ["Dy", 0.889, 0.3993, 0.1564], ["O", 0.2165, 0.8237, 0.6889], ["O", 0.2477, 0.7146, 0.9741], ["O", 0.0277, 0.3042, 0.0653], ["O", 0.3822, 0.0846, 0.8494], ["La", 0.0336, 0.4527, 0.4125], ["Dy", 0.6642, 0.6388, 0.3426], ["O", 0.4702, 0.905, 0.2036], ["O", 0.5224, 0.1582, 0.1266], ["O", 0.4883, 0.8704, 0.7319], ["O", 0.616, 0.053, 0.6635], ["O", 0.2992, 0.2147, 0.0542], ["Dy", 0.3984, 0.7641, 0.0899], ["O", 0.3463, 0.4614, 0.5445], ["O", 0.5473, 0.8695, 0.9665], ["Dy", 0.8615, 0.8803, 0.3995], ["Dy", 0.7422, 0.3735, 0.4743], ["O", 0.6764, 0.5552, 0.8905], ["O", 0.1487, 0.0267, 0.7592], ["O", 0.1853, 0.5007, 0.7752], ["O", 0.1497, 0.2736, 0.8166], ["O", 0.2438, 0.932, 0.3469], ["O", 0.76, 0.2629, 0.1382], ["O", 0.3987, 0.3689, 0.8375], ["O", 0.9589, 0.0316, 0.2882], ["O", 0.8093, 0.0022, 0.0946], ["Dy", 0.0471, 0.4183, 0.9054], ["O", 0.8957, 0.3135, 0.8528], ["Dy", 0.1376, 0.767, 0.375], ["Dy", 0.33, 0.5324, 0.8983], ["O", 0.3533, 0.1925, 0.5812], ["Dy", 0.296, 0.3083, 0.4287], ["O", 0.1264, 0.9915, 0.019], ["Dy", 0.1908, 0.331, 0.1501], ["O", 0.9395, 0.5397, 0.0095], ["O", 0.5586, 0.4753, 0.3714], ["O", 0.9983, 0.7672, 0.0262], ["Dy", 0.6134, 0.5619, 0.0651], ["O", 0.7718, 0.7288, 0.4674], ["O", 0.8909, 0.0729, 0.7783], ["La", 0.3291, 0.9808, 0.6648], ["O", 0.8567, 0.5131, 0.4714], ["O", 0.1362, 0.3154, 0.5403], ["O", 0.831, 0.8922, 0.6065], ["O", 0.4374, 0.2202, 0.3384], ["La", 0.3645, 0.0873, 0.2055], ["O", 0.204, 0.2027, 0.293], ["O", 0.6368, 0.1809, 0.8913], ["Dy", 0.5127, 0.5541, 0.5857], ["O", 0.7524, 0.7952, 0.2563], ["O", 0.7522, 0.5339, 0.2], ["Dy", 0.8898, 0.6539, 0.5916], ["O", 0.4101, 0.6146, 0.7376], ["O", 0.9956, 0.7934, 0.255], ["O", 0.0133, 0.5393, 0.231], ["La", 0.2257, 0.6367, 0.6306], ["O", 0.4617, 0.9588, 0.4923], ["O", 0.196, 0.4777, 0.0262], ["La", 0.8212, 0.159, 0.9527], ["O", 0.4651, 0.6347, 0.9788]]}, "structure_after_r2scan": {"lattice_angstrom": [[11.534, 0.296, 0.488], [0.296, 11.691, -0.215], [0.488, -0.215, 11.859]], "sites_fractional": [["Dy", 0.4642, 0.2836, 0.9842], ["O", 0.7204, 0.7292, 0.0369], ["O", 0.8727, 0.5209, 0.7199], ["La", 0.0058, 0.2371, 0.6866], ["Dy", 0.1131, 0.6222, 0.0983], ["Dy", 0.8004, 0.085, 0.6072], ["La", 0.1309, 0.8341, 0.8739], ["Dy", 0.3857, 0.5414, 0.3006], ["O", 0.0488, 0.8685, 0.4668], ["O", 0.8991, 0.3061, 0.3179], ["O", 0.9907, 0.7438, 0.7351], ["Dy", 0.9907, 0.9257, 0.1273], ["O", 0.0075, 0.0823, 0.5605], ["La", 0.6326, 0.8517, 0.5876], ["O", 0.6686, 0.2355, 0.372], ["Dy", 0.3118, 0.3336, 0.7168], ["Dy", 0.4256, 0.8159, 0.3738], ["O", 0.0532, 0.6205, 0.4966], ["Dy", 0.0145, 0.9167, 0.6521], ["La", 0.8488, 0.6606, 0.8668], ["O", 0.6108, 0.4303, 0.6162], ["O", 0.7098, 0.7263, 0.7219], ["La", 0.7159, 0.3967, 0.7735], ["O", 0.5411, 0.7089, 0.4804], ["La", 0.1198, 0.0446, 0.3943], ["Dy", 0.6582, 0.8986, 0.1132], ["O", 0.7461, 0.0281, 0.4261], ["O", 0.4894, 0.4258, 0.1188], ["Dy", 0.5545, 0.7431, 0.8418], ["Dy", 0.8173, 0.1441, 0.2753], ["Dy", 0.5513, 0.0454, 0.8329], ["O", 0.4978, 0.6772, 0.2295], ["La", 0.5386, 0.127, 0.4834], ["O", 0.255, 0.6517, 0.2086], ["Dy", 0.8574, 0.6854, 0.1451], ["Dy", 0.5796, 0.3052, 0.2322], ["O", 0.3122, 0.6697, 0.4371], ["Dy", 0.191, 0.1359, 0.932], ["O", 0.8159, 0.2748, 0.6035], ["O", 0.2431, 0.4277, 0.3204], ["Dy", 0.8905, 0.3949, 0.1492], ["O", 0.2087, 0.8248, 0.6685], ["O", 0.2358, 0.7203, 0.9858], ["O", 0.0453, 0.2849, 0.0508], ["O", 0.3732, 0.1161, 0.8454], ["La", 0.018, 0.4379, 0.4105], ["Dy", 0.6791, 0.631, 0.3578], ["O", 0.4775, 0.9083, 0.198], ["O", 0.533, 0.1664, 0.1139], ["O", 0.4813, 0.8883, 0.7469], ["O", 0.6167, 0.0631, 0.6548], ["O", 0.3003, 0.2172, 0.0612], ["Dy", 0.3615, 0.7721, 0.1212], ["O", 0.334, 0.4469, 0.5675], ["O", 0.5954, 0.911, 0.9444], ["Dy", 0.8675, 0.8764, 0.3945], ["Dy", 0.7312, 0.3716, 0.4749], ["O", 0.6704, 0.5486, 0.8984], ["O", 0.1408, 0.0195, 0.7875], ["O", 0.1942, 0.5089, 0.7878], ["O", 0.1586, 0.2697, 0.8084], ["O", 0.2561, 0.8852, 0.3088], ["O", 0.7593, 0.2646, 0.1382], ["O", 0.4214, 0.3892, 0.844], ["O", 0.9673, 0.0192, 0.2908], ["O", 0.8177, 0.0138, 0.1085], ["Dy", 0.0623, 0.4126, 0.9084], ["O", 0.8956, 0.315, 0.8644], ["Dy", 0.1453, 0.7348, 0.3632], ["Dy", 0.3391, 0.5581, 0.8956], ["O", 0.3506, 0.1873, 0.5856], ["Dy", 0.2846, 0.3005, 0.4434], ["O", 0.1384, 0.9806, 0.0267], ["Dy", 0.1811, 0.3408, 0.1638], ["O", 0.948, 0.5408, 0.0148], ["O", 0.5573, 0.4748, 0.377], ["O", 0.9783, 0.7745, 0.0082], ["Dy", 0.6029, 0.5757, 0.0739], ["O", 0.7716, 0.739, 0.4666], ["O", 0.879, 0.0726, 0.7711], ["La", 0.3251, 0.9892, 0.6748], ["O", 0.8226, 0.5239, 0.4522], ["O", 0.1131, 0.3211, 0.5371], ["O", 0.8423, 0.8978, 0.5922], ["O", 0.4395, 0.2149, 0.3372], ["La", 0.3732, 0.0915, 0.1983], ["O", 0.2035, 0.1957, 0.2982], ["O", 0.6322, 0.2148, 0.8839], ["Dy", 0.4833, 0.5544, 0.5749], ["O", 0.748, 0.803, 0.2561], ["O", 0.751, 0.5383, 0.1902], ["Dy", 0.8723, 0.6569, 0.5933], ["O", 0.4262, 0.636, 0.744], ["O", 0.0067, 0.7642, 0.2367], ["O", 0.0356, 0.4895, 0.2198], ["La", 0.1931, 0.6278, 0.6291], ["O", 0.4544, 0.9514, 0.4944], ["O", 0.2065, 0.468, 0.022], ["La", 0.8105, 0.1591, 0.9506], ["O", 0.4633, 0.6687, 0.9922]]}, "run_times": ["r²SCAN and HSE06 on the channel's crystal in our DFT code (8 atoms): 8 s on 16 vCPUs (Intel Xeon).", "melt, quench and vibrations of the glass with PET-MAD, 6 runs (100 atoms): 828 to 2,396 s each on 4 vCPUs (AMD EPYC, Intel Xeon).", "r²SCAN relaxation of the glass in our DFT code, 6 runs (100 atoms): 415 to 586 s each on 16 vCPUs (AMD EPYC, Intel Xeon).", "levels of the glass in our DFT code, once with HSE06 and twice with dielectric-dependent PBE0, 6 runs (100 atoms): 268 to 704 s each on 16 vCPUs (AMD EPYC, Intel Xeon).", "melt and quench of the insulator on the channel with PET-MAD, 10 runs (270 atoms): 791 to 1,910 s each on 16 vCPUs (AMD EPYC, Intel Xeon).", "r²SCAN relaxation of the stack in our DFT code, 10 runs (366 atoms): 298 to 486 s each on 16 vCPUs (AMD EPYC, Intel Xeon)."]}